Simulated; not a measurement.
{"formula": "Rb4IrO4", "space_group": "C2/m", "property": "altermagnetism and spin splitting", "method": {"name": "r²SCAN", "program": "our DFT code", "known_error": "Its classing of a given order agreed with a second analysis for all 137 antiferromagnets in our tests, so it is as sure as the calculated order and structure."}, "notes": ["These values belong to the calculated collinear order, which may well not be the real one, and another order would have others.", "The values leave out spin–orbit coupling.", "The remaining notes are on the crystal's structure and ground state.", "The magnetic orders were compared without spin–orbit coupling, which is strong on Ir, and can change which is lowest.", "r²SCAN can choose the wrong magnetic order, or give one to a crystal that really has none."], "caution": "The crystal's structure or ground state is in some doubt; see the notes after the results.", "values": {"is_altermagnet": false, "largest_spin_moment_within_a_sphere_μB": 1.17}, "structure": {"cell": {"a": 9.687, "b": 6.519, "c": 6.38, "beta": 106.66}, "sites": [["Rb", "4i", 0.1904, 0, 0.5906], ["Rb", "4i", 0.3792, 0, 0.1456], ["Ir", "2a", 0, 0, 0], ["O", "8j", 0.1072, 0.2074, 0.1919]], "relaxed_in": "r²SCAN", "starting_structure": "a calculated one, made by putting other elements into a structure from the Materials Project or the Crystallography Open Database and relaxing it with the learned potential PET-OMat"}, "ground_state": {"method": "r²SCAN", "program": "our DFT code", "energy_above_hull_meV_per_atom": 0, "magnetic_order": "antiferromagnetic"}, "notes_on_the_results": {"notes": ["In the calculated order, spins are opposed in half of the Ir–Ir pairs at 5.84 Å and in none at 6.38 Å. The real crystal's pattern can be another.", "It isn't an altermagnet, since a translation takes one spin's atoms to the other's, which makes the two spins' bands the same at every k-point. None of the orders that were searched is one.", "The remaining notes are on the crystal's structure and ground state.", "An estimate puts this formula's other structure higher. It rests on a stored DFT result in ABINIT's r²SCAN, shifted by a fit to the scale of our DFT code's r²SCAN. Only the shift depends on a structure that a learned potential relaxed.", "Without a U, the gap in r²SCAN of a compound with moments on an open d shell can be several times too narrow."]}}